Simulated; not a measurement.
{"formula": "SrGaSi", "space_group": "P6_3/mmc", "property": "plasma frequency and Fermi velocity", "method": {"name": "r²SCAN", "program": "The DFT code and BoltzTraP2 26.3.1", "known_error": "In our tests on 28 metals, its plasma frequencies missed the measured ones by 13% in the median and were mostly too high, most of all in the magnets Fe and FeSn, at 1.7 and 2.6 times the measured."}, "notes": ["BoltzTraP2 interpolated the bands from 2904 irreducible k-points. The sums over the Fermi surface are at 300 K, without spin–orbit coupling. The plasma frequency is Drude's, unscreened. All electrons are taken to have one mean free path λ, which isn't calculated. Correlations that make electrons heavier are left out."], "values": {"plasma_frequency_eV": 3.96, "rms_fermi_velocity_1e5_m_per_s": 6.52, "resistivity_times_mean_free_path_1e-16_ohm_m2": 20.9, "lowest_plasma_frequency_eV": 3.0, "highest_plasma_frequency_eV": 4.36, "resistivity_times_mean_free_path_along_best_axis_1e-16_ohm_m2": 17.2, "resistivity_times_mean_free_path_along_worst_axis_1e-16_ohm_m2": 36.5}, "structure": {"cell": {"a": 4.176, "c": 18.978}, "sites": [["Sr", "2a", 0, 0, 0], ["Sr", "2b", 0, 0, 0.25], ["Ga", "4f", "1/3", "2/3", 0.1288], ["Si", "4f", "1/3", "2/3", 0.6219]], "relaxed_in": "r²SCAN", "starting_structure": "a calculated one from the Alexandria database"}, "ground_state": {"method": "r²SCAN", "program": "dft", "energy_above_hull_meV_per_atom": 0, "magnetic_order": "none"}, "notes_on_the_results": {"notes": ["The plasma frequency is 4.36 eV in the ab plane and 3.00 along c, with a root mean square of 3.96. On their own k-mesh, these sums have 0.34 states per eV and atom at the Fermi level.", "The resistivity times λ is 17.2 × 10⁻¹⁶ Ω m² in the ab plane and 36.5 along c, with a harmonic mean of 20.9."]}, "run_times": {"this_property": ["r²SCAN single point with band energies (12 atoms, 300 k-points, bands at 32 k-points): 25 s on 4 vCPUs (Intel Xeon).", "r²SCAN single point with band energies, 11 runs (12 atoms, 300 k-points): from 8 s (bands at 90 k-points) to 41 s (bands at 1,104 k-points) on 16 vCPUs, summing to 3.8 min.", "BoltzTraP2, band interpolation and Boltzmann transport, 6 runs (12 atoms, 6 bands): from 3 s (32 irreducible k-points) to 80 s (2,904 irreducible k-points) on 4 vCPUs (AMD EPYC), summing to 1.8 min.", "Together these used 70 vCPU-minutes."]}}